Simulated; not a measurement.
{"material": "amorphous Sn₀.₉Hf₀.₁O₁.₂₂N₀.₅₂ on GaN", "family": "amorphous insulators on GaN and silicon carbide", "design": {"channel": "GaN", "host": "Sn", "guest": "Hf", "share": 0.1, "nitrogen": 0.3}, "what": "one periodic stack of amorphous Sn₀.₉Hf₀.₁O₁.₂₂N₀.₅₂ and GaN(0001), with two interfaces", "formula": "Ga120Hf4Sn38H18N144O57", "method": "Quenched from the melt with the learned potential PET-MAD, and partly relaxed in r²SCAN with the channel's inner planes held. The barriers use this stack's line-up, HSE06 edges for the channel, and dielectric-dependent PBE0 edges for the vibrating glass. The channel is two mirrored halves, whose backs are capped with hydrogen and face each other across a gap.", "check_against_measurements": {"summary": "Barriers for holes were compared with 18 photoemission values from three groups, mostly of simple oxides on GaN. A change of insulator within one group's values was 0.63 eV off, against 1.03 eV for predicting no change, but among the metal oxides alone it was hardly better than predicting no change. Barriers for electrons failed the same check (1.6 eV off, no better than no change), and oxynitrides, the interface's own dipole and the other properties are unchecked.", "properties": {"barrier for holes": {"bar": "missed, with an error in a change of 0.63 eV, where 0.5 was allowed and predicting no change gives 1.03", "least_change_taken_as_resolved": "0.65 eV"}}, "failed": {"barrier for electrons": "an error in a change of 1.63 eV, against a bar of 0.50 and 1.60 for predicting no change"}}, "caveats": ["The hybrid's gaps of these glasses can miss those of real films by about 2 eV either way. Silica's is 9.9 eV against a measured 8.9 (Afanas'ev and Stesmans, 2000), and MgO's barriers on GaN are 2.3 eV for holes and 0.1 for electrons, against a measured 1.2 and 2.8 (Supardan and colleagues, 2019)."], "caution": "Some of these results are doubtful; see the notes after them.", "quench_ps": 13.8, "barriers_ev": {"electrons": -0.553, "holes": -0.1}, "r2scan_gap_at_one_k_point_ev": 0.547, "largest_force_left_ev_angstrom": 0.398, "structure_from_learned_potential": {"lattice_angstrom": [[9.567, 5.524, 0.0], [-9.567, 5.524, 0.0], [0.0, 0.0, 46.893]], "sites_fractional": [["Ga", 0.9925, 0.4993, 0.5964], ["Ga", 0.1653, 0.8275, 0.5977], ["Ga", 0.9945, 0.9898, 0.5999], ["Ga", 0.1642, 0.3266, 0.5991], ["Ga", 0.3315, 0.6631, 0.5973], ["Ga", 0.3241, 0.1585, 0.6033], ["Ga", 0.496, 0.4973, 0.591], ["Ga", 0.6614, 0.834, 0.5966], ["Ga", 0.4947, 0.997, 0.5992], ["Ga", 0.6643, 0.3285, 0.5962], ["Ga", 0.8244, 0.6611, 0.5972], ["Ga", 0.8338, 0.1672, 0.5981], ["N", 0.1631, 0.6613, 0.5841], ["N", 0.3298, 0.9998, 0.5855], ["N", 0.1621, 0.1575, 0.5863], ["N", 0.3285, 0.4942, 0.5837], ["N", 0.4962, 0.8334, 0.5838], ["N", 0.492, 0.3261, 0.5861], ["N", 0.6613, 0.6666, 0.5834], ["N", 0.8342, 0.999, 0.5849], ["N", 0.6635, 0.1617, 0.5844], ["N", 0.8262, 0.4976, 0.5833], ["N", 0.9954, 0.8252, 0.5849], ["N", 0.9998, 0.3343, 0.5848], ["Ga", 0.1663, 0.6663, 0.5426], ["Ga", 0.3334, 0.0007, 0.5436], ["Ga", 0.1665, 0.165, 0.544], ["Ga", 0.3308, 0.4993, 0.5419], ["Ga", 0.4996, 0.8341, 0.5426], ["Ga", 0.4981, 0.3299, 0.5427], ["Ga", 0.6675, 0.6682, 0.5416], ["Ga", 0.8347, 0.0007, 0.5431], ["Ga", 0.6663, 0.1649, 0.5428], ["Ga", 0.8329, 0.5, 0.542], ["Ga", 0.0001, 0.833, 0.5431], ["Ga", 0.0001, 0.3332, 0.5431], ["N", 0.0, 0.5, 0.5293], ["N", 0.1667, 0.8333, 0.5293], ["N", 0.0, 0.0, 0.5293], ["N", 0.1667, 0.3333, 0.5293], ["N", 0.3333, 0.6667, 0.5293], ["N", 0.3333, 0.1667, 0.5293], ["N", 0.5, 0.5, 0.5293], ["N", 0.6667, 0.8333, 0.5293], ["N", 0.5, 0.0, 0.5293], ["N", 0.6667, 0.3333, 0.5293], ["N", 0.8333, 0.6667, 0.5293], ["N", 0.8333, 0.1667, 0.5293], ["Ga", 0.0, 0.5, 0.4876], ["Ga", 0.1667, 0.8333, 0.4876], ["Ga", 0.0, 0.0, 0.4876], ["Ga", 0.1667, 0.3333, 0.4876], ["Ga", 0.3333, 0.6667, 0.4876], ["Ga", 0.3333, 0.1667, 0.4876], ["Ga", 0.5, 0.5, 0.4876], ["Ga", 0.6667, 0.8333, 0.4876], ["Ga", 0.5, 0.0, 0.4876], ["Ga", 0.6667, 0.3333, 0.4876], ["Ga", 0.8333, 0.6667, 0.4876], ["Ga", 0.8333, 0.1667, 0.4876], ["N", 0.1667, 0.6667, 0.4739], ["N", 0.3333, 1.0, 0.4739], ["N", 0.1667, 0.1667, 0.4739], ["N", 0.3333, 0.5, 0.4739], ["N", 0.5, 0.8333, 0.4739], ["N", 0.5, 0.3333, 0.4739], ["N", 0.6667, 0.6667, 0.4739], ["N", 0.8333, 1.0, 0.4739], ["N", 0.6667, 0.1667, 0.4739], ["N", 0.8333, 0.5, 0.4739], ["N", 0.0, 0.8333, 0.4739], ["N", 1.0, 0.3333, 0.4739], ["Ga", 0.1667, 0.6667, 0.4322], ["Ga", 0.3333, 1.0, 0.4322], ["Ga", 0.1667, 0.1667, 0.4322], ["Ga", 0.3333, 0.5, 0.4322], ["Ga", 0.5, 0.8333, 0.4322], ["Ga", 0.5, 0.3333, 0.4322], ["Ga", 0.6667, 0.6667, 0.4322], ["Ga", 0.8333, 1.0, 0.4322], ["Ga", 0.6667, 0.1667, 0.4322], ["Ga", 0.8333, 0.5, 0.4322], ["Ga", 0.0, 0.8333, 0.4322], ["Ga", 1.0, 0.3333, 0.4322], ["N", 0.0, 0.5, 0.4185], ["N", 0.1667, 0.8333, 0.4185], ["N", 0.0, 0.0, 0.4185], ["N", 0.1667, 0.3333, 0.4185], ["N", 0.3333, 0.6667, 0.4185], ["N", 0.3333, 0.1667, 0.4185], ["N", 0.5, 0.5, 0.4185], ["N", 0.6667, 0.8333, 0.4185], ["N", 0.5, 0.0, 0.4185], ["N", 0.6667, 0.3333, 0.4185], ["N", 0.8333, 0.6667, 0.4185], ["N", 0.8333, 0.1667, 0.4185], ["Ga", 0.0, 0.5, 0.3768], ["Ga", 0.1667, 0.8333, 0.3768], ["Ga", 0.0, 0.0, 0.3768], ["Ga", 0.1667, 0.3333, 0.3768], ["Ga", 0.3333, 0.6667, 0.3768], ["Ga", 0.3333, 0.1667, 0.3768], ["Ga", 0.5, 0.5, 0.3768], ["Ga", 0.6667, 0.8333, 0.3768], ["Ga", 0.5, 0.0, 0.3768], ["Ga", 0.6667, 0.3333, 0.3768], ["Ga", 0.8333, 0.6667, 0.3768], ["Ga", 0.8333, 0.1667, 0.3768], ["N", 0.1667, 0.6667, 0.3631], ["N", 0.3333, 1.0, 0.3631], ["N", 0.1667, 0.1667, 0.3631], ["N", 0.3333, 0.5, 0.3631], ["N", 0.5, 0.8333, 0.3631], ["N", 0.5, 0.3333, 0.3631], ["N", 0.6667, 0.6667, 0.3631], ["N", 0.8333, 1.0, 0.3631], ["N", 0.6667, 0.1667, 0.3631], ["N", 0.8333, 0.5, 0.3631], ["N", 0.0, 0.8333, 0.3631], ["N", 1.0, 0.3333, 0.3631], ["H", 0.3333, 1.0, 0.3414], ["H", 0.1667, 0.1667, 0.3414], ["H", 0.3333, 0.5, 0.3414], ["H", 0.5, 0.8333, 0.3414], ["H", 0.6667, 0.6667, 0.3414], ["H", 0.6667, 0.1667, 0.3414], ["H", 0.8333, 0.5, 0.3414], ["H", 0.0, 0.8333, 0.3414], ["H", 1.0, 0.3333, 0.3414], ["Ga", 0.9975, 0.5025, 0.9992], ["Ga", 0.1623, 0.8332, 0.0009], ["Ga", 0.9997, 0.0044, 0.9995], ["Ga", 0.163, 0.339, 0.0003], ["Ga", 0.3333, 0.671, 0.9986], ["Ga", 0.3306, 0.1703, 0.002], ["Ga", 0.5024, 0.5044, 0.0003], ["Ga", 0.6677, 0.8352, 0.9997], ["Ga", 0.4973, 0.9995, 0.0016], ["Ga", 0.6649, 0.334, 0.0018], ["Ga", 0.8299, 0.6667, 0.0027], ["Ga", 0.8334, 0.1701, 0.9989], ["N", 0.1648, 0.6676, 0.0131], ["N", 0.33, 0.9998, 0.0137], ["N", 0.1645, 0.1727, 0.0143], ["N", 0.3337, 0.5039, 0.0125], ["N", 0.5006, 0.8347, 0.0135], ["N", 0.4993, 0.3367, 0.0145], ["N", 0.6654, 0.67, 0.0145], ["N", 0.8315, 0.003, 0.0129], ["N", 0.6648, 0.166, 0.0138], ["N", 0.8324, 0.5, 0.0142], ["N", 0.9981, 0.8359, 0.0139], ["N", 0.9967, 0.3372, 0.0135], ["Ga", 0.1666, 0.6664, 0.055], ["Ga", 0.3329, 0.9998, 0.0557], ["Ga", 0.1659, 0.1674, 0.0555], ["Ga", 0.3334, 0.5005, 0.0548], ["Ga", 0.5002, 0.833, 0.0553], ["Ga", 0.5001, 0.3341, 0.0558], ["Ga", 0.6662, 0.6672, 0.0558], ["Ga", 0.8331, 0.0005, 0.0548], ["Ga", 0.667, 0.1664, 0.0554], ["Ga", 0.8339, 0.4997, 0.0558], ["Ga", 0.0002, 0.8344, 0.0556], ["Ga", 0.9994, 0.3338, 0.0552], ["N", 0.0, 0.5, 0.069], ["N", 0.1667, 0.8333, 0.069], ["N", 0.0, 0.0, 0.069], ["N", 0.1667, 0.3333, 0.069], ["N", 0.3333, 0.6667, 0.069], ["N", 0.3333, 0.1667, 0.069], ["N", 0.5, 0.5, 0.069], ["N", 0.6667, 0.8333, 0.069], ["N", 0.5, 0.0, 0.069], ["N", 0.6667, 0.3333, 0.069], ["N", 0.8333, 0.6667, 0.069], ["N", 0.8333, 0.1667, 0.069], ["Ga", 0.0, 0.5, 0.1108], ["Ga", 0.1667, 0.8333, 0.1108], ["Ga", 0.0, 0.0, 0.1108], ["Ga", 0.1667, 0.3333, 0.1108], ["Ga", 0.3333, 0.6667, 0.1108], ["Ga", 0.3333, 0.1667, 0.1108], ["Ga", 0.5, 0.5, 0.1108], ["Ga", 0.6667, 0.8333, 0.1108], ["Ga", 0.5, 0.0, 0.1108], ["Ga", 0.6667, 0.3333, 0.1108], ["Ga", 0.8333, 0.6667, 0.1108], ["Ga", 0.8333, 0.1667, 0.1108], ["N", 0.1667, 0.6667, 0.1244], ["N", 0.3333, 1.0, 0.1244], ["N", 0.1667, 0.1667, 0.1244], ["N", 0.3333, 0.5, 0.1244], ["N", 0.5, 0.8333, 0.1244], ["N", 0.5, 0.3333, 0.1244], ["N", 0.6667, 0.6667, 0.1244], ["N", 0.8333, 1.0, 0.1244], ["N", 0.6667, 0.1667, 0.1244], ["N", 0.8333, 0.5, 0.1244], ["N", 0.0, 0.8333, 0.1244], ["N", 1.0, 0.3333, 0.1244], ["Ga", 0.1667, 0.6667, 0.1662], ["Ga", 0.3333, 1.0, 0.1662], ["Ga", 0.1667, 0.1667, 0.1662], ["Ga", 0.3333, 0.5, 0.1662], ["Ga", 0.5, 0.8333, 0.1662], ["Ga", 0.5, 0.3333, 0.1662], ["Ga", 0.6667, 0.6667, 0.1662], ["Ga", 0.8333, 1.0, 0.1662], ["Ga", 0.6667, 0.1667, 0.1662], ["Ga", 0.8333, 0.5, 0.1662], ["Ga", 0.0, 0.8333, 0.1662], ["Ga", 1.0, 0.3333, 0.1662], ["N", 0.0, 0.5, 0.1798], ["N", 0.1667, 0.8333, 0.1798], ["N", 0.0, 0.0, 0.1798], ["N", 0.1667, 0.3333, 0.1798], ["N", 0.3333, 0.6667, 0.1798], ["N", 0.3333, 0.1667, 0.1798], ["N", 0.5, 0.5, 0.1798], ["N", 0.6667, 0.8333, 0.1798], ["N", 0.5, 0.0, 0.1798], ["N", 0.6667, 0.3333, 0.1798], ["N", 0.8333, 0.6667, 0.1798], ["N", 0.8333, 0.1667, 0.1798], ["Ga", 0.0, 0.5, 0.2215], ["Ga", 0.1667, 0.8333, 0.2215], ["Ga", 0.0, 0.0, 0.2215], ["Ga", 0.1667, 0.3333, 0.2215], ["Ga", 0.3333, 0.6667, 0.2215], ["Ga", 0.3333, 0.1667, 0.2215], ["Ga", 0.5, 0.5, 0.2215], ["Ga", 0.6667, 0.8333, 0.2215], ["Ga", 0.5, 0.0, 0.2215], ["Ga", 0.6667, 0.3333, 0.2215], ["Ga", 0.8333, 0.6667, 0.2215], ["Ga", 0.8333, 0.1667, 0.2215], ["N", 0.1667, 0.6667, 0.2352], ["N", 0.3333, 1.0, 0.2352], ["N", 0.1667, 0.1667, 0.2352], ["N", 0.3333, 0.5, 0.2352], ["N", 0.5, 0.8333, 0.2352], ["N", 0.5, 0.3333, 0.2352], ["N", 0.6667, 0.6667, 0.2352], ["N", 0.8333, 1.0, 0.2352], ["N", 0.6667, 0.1667, 0.2352], ["N", 0.8333, 0.5, 0.2352], ["N", 0.0, 0.8333, 0.2352], ["N", 1.0, 0.3333, 0.2352], ["H", 0.3333, 1.0, 0.2569], ["H", 0.1667, 0.1667, 0.2569], ["H", 0.3333, 0.5, 0.2569], ["H", 0.5, 0.8333, 0.2569], ["H", 0.6667, 0.6667, 0.2569], ["H", 0.6667, 0.1667, 0.2569], ["H", 0.8333, 0.5, 0.2569], ["H", 0.0, 0.8333, 0.2569], ["H", 1.0, 0.3333, 0.2569], ["Sn", 0.4956, 0.8043, 0.9362], ["Sn", 0.6526, 0.0211, 0.7737], ["O", 0.378, 0.34, 0.8671], ["O", 0.115, 0.0486, 0.6928], ["O", 0.8259, 0.2982, 0.9076], ["N", 0.8769, 0.4447, 0.6991], ["N", 0.6304, 0.0046, 0.9103], ["N", 0.3349, 0.9525, 0.7784], ["O", 0.3332, 0.6911, 0.96], ["N", 0.4351, 0.9526, 0.7643], ["Sn", 0.6637, 0.1713, 0.9387], ["Sn", 0.7773, 0.9728, 0.832], ["N", 0.7363, 0.0594, 0.7348], ["O", 0.6062, 0.0118, 0.8408], ["O", 0.9188, 0.9046, 0.8287], ["O", 0.514, 0.7634, 0.7471], ["O", 0.2432, 0.6673, 0.8011], ["O", 0.1533, 0.8368, 0.9597], ["O", 0.6772, 0.8497, 0.6359], ["Sn", 0.1699, 0.7402, 0.8796], ["O", 0.772, 0.8291, 0.7516], ["Hf", 0.3974, 0.702, 0.8241], ["O", 0.4363, 0.1039, 0.8617], ["O", 0.0747, 0.3395, 0.8103], ["O", 0.0314, 0.3144, 0.7491], ["O", 0.1833, 0.8145, 0.6368], ["Sn", 0.4379, 0.2883, 0.7627], ["O", 0.665, 0.1678, 0.6841], ["O", 0.4931, 0.1685, 0.9177], ["Sn", 0.05, 0.6453, 0.7054], ["Sn", 0.9797, 0.6926, 0.9377], ["O", 0.7686, 0.6308, 0.6357], ["O", 0.9519, 0.4892, 0.6364], ["N", 0.4973, 0.848, 0.6926], ["O", 0.0039, 0.0165, 0.9611], ["O", 0.8495, 0.0951, 0.7957], ["Sn", 0.1422, 0.926, 0.6658], ["N", 0.7933, 0.6111, 0.8557], ["O", 0.5885, 0.3854, 0.682], ["Sn", 0.4959, 0.3371, 0.9394], ["N", 0.8824, 0.7818, 0.9142], ["O", 0.7574, 0.6524, 0.7892], ["N", 0.3245, 0.1717, 0.9618], ["O", 0.8391, 0.1795, 0.6377], ["Sn", 0.544, 0.1772, 0.824], ["N", 0.344, 0.7804, 0.8586], ["N", 0.678, 0.6946, 0.6951], ["Sn", 0.3696, 0.8233, 0.727], ["N", 0.0175, 0.2762, 0.6926], ["O", 0.788, 0.9179, 0.8735], ["N", 0.16, 0.3259, 0.6385], ["Sn", 0.6749, 0.0151, 0.6587], ["N", 0.1214, 0.8905, 0.8615], ["O", 0.9859, 0.6941, 0.7442], ["O", 0.3235, 0.8728, 0.9099], ["O", 0.2695, 0.2973, 0.783], ["Sn", 0.0264, 0.379, 0.656], ["Sn", 0.8349, 0.1063, 0.8932], ["Hf", 0.1265, 0.9575, 0.8183], ["O", 0.1383, 0.34, 0.9603], ["O", 0.8324, 0.1972, 0.9596], ["Hf", 0.7958, 0.494, 0.6633], ["O", 0.4536, 0.568, 0.8018], ["O", 0.947, 0.7155, 0.6771], ["O", 0.0189, 0.2079, 0.9121], ["Sn", 0.3606, 0.4958, 0.8926], ["O", 0.9855, 0.9353, 0.6393], ["N", 0.4929, 0.9961, 0.6406], ["Sn", 0.5951, 0.6708, 0.7721], ["Sn", 0.8362, 0.2443, 0.7129], ["N", 0.5272, 0.6749, 0.9083], ["O", 0.1911, 0.5046, 0.9029], ["O", 0.6578, 0.4717, 0.9127], ["O", 0.6656, 0.3311, 0.6357], ["N", 0.3465, 0.0162, 0.8019], ["Sn", 0.4879, 0.9617, 0.877], ["Sn", 0.173, 0.4417, 0.7173], ["O", 0.1666, 0.566, 0.6807], ["Sn", 0.9271, 0.8081, 0.767], ["Sn", 0.1498, 0.1773, 0.9408], ["Sn", 0.6708, 0.8618, 0.7152], ["O", 0.9968, 0.5216, 0.9586], ["O", 0.0505, 0.7765, 0.7961], ["Sn", 0.7943, 0.4641, 0.8836], ["O", 0.6894, 0.2001, 0.794], ["N", 0.1848, 0.6225, 0.7378], ["Sn", 0.1917, 0.2289, 0.6722], ["O", 0.5341, 0.512, 0.9607], ["O", 0.4909, 0.9945, 0.9603], ["Sn", 0.7451, 0.5069, 0.8181], ["N", 0.7425, 0.34, 0.8443], ["O", 0.1916, 0.0526, 0.9119], ["N", 0.5274, 0.354, 0.8094], ["N", 0.3119, 0.3812, 0.7032], ["Sn", 0.5124, 0.1844, 0.6605], ["O", 0.3274, 0.3364, 0.9195], ["O", 0.6122, 0.8423, 0.8027], ["Sn", 0.6865, 0.672, 0.933], ["Sn", 0.9004, 0.8094, 0.8711], ["Sn", 0.318, 0.005, 0.9398], ["Sn", 0.8822, 0.3016, 0.8198], ["Sn", 0.5213, 0.5028, 0.7024], ["O", 0.3457, 0.5316, 0.8489], ["Sn", 0.0841, 0.6278, 0.7762], ["O", 0.2162, 0.1566, 0.8331], ["O", 0.8196, 0.6505, 0.9635], ["O", 0.8053, 0.9726, 0.6824], ["Sn", 0.0583, 0.2044, 0.7793], ["Sn", 0.8023, 0.8009, 0.6606], ["O", 0.3505, 0.6579, 0.6352], ["Hf", 0.353, 0.3772, 0.8237], ["O", 0.5386, 0.5, 0.7465], ["O", 0.6577, 0.8163, 0.9596], ["N", 0.3123, 0.1433, 0.647], ["O", 0.9117, 0.4843, 0.7978], ["Sn", 0.0333, 0.4008, 0.9304], ["N", 0.2324, 0.8391, 0.6947], ["O", 0.6466, 0.3159, 0.9623], ["N", 0.0008, 0.5875, 0.9019], ["Sn", 0.2743, 0.1293, 0.874], ["O", 0.8844, 0.1688, 0.8522], ["O", 0.0573, 0.0143, 0.7785], ["Sn", 0.3348, 0.7846, 0.6614]]}, "structure_after_r2scan": {"lattice_angstrom": [[9.567, 5.524, 0.0], [-9.567, 5.524, 0.0], [0.0, 0.0, 46.893]], "sites_fractional": [["Ga", 0.9968, 0.4992, 0.5962], ["Ga", 0.17, 0.8284, 0.5983], ["Ga", 0.9975, 0.9896, 0.5999], ["Ga", 0.1685, 0.3271, 0.5989], ["Ga", 0.3355, 0.664, 0.5974], ["Ga", 0.3226, 0.156, 0.6032], ["Ga", 0.498, 0.4966, 0.5919], ["Ga", 0.665, 0.8332, 0.597], ["Ga", 0.5002, 0.9969, 0.5997], ["Ga", 0.6653, 0.3268, 0.5984], ["Ga", 0.8284, 0.6604, 0.5976], ["Ga", 0.8411, 0.1701, 0.5967], ["N", 0.1669, 0.6627, 0.5841], ["N", 0.3344, 0.9995, 0.5854], ["N", 0.1621, 0.1572, 0.5854], ["N", 0.3323, 0.4958, 0.5834], ["N", 0.5005, 0.8329, 0.5837], ["N", 0.4947, 0.326, 0.5862], ["N", 0.6646, 0.6654, 0.5839], ["N", 0.837, 0.9982, 0.5845], ["N", 0.668, 0.1635, 0.5845], ["N", 0.828, 0.4957, 0.5839], ["N", 0.9991, 0.8246, 0.585], ["N", 0.006, 0.3367, 0.5838], ["Ga", 0.1669, 0.6667, 0.5428], ["Ga", 0.3341, 0.0007, 0.5439], ["Ga", 0.1663, 0.165, 0.5439], ["Ga", 0.3315, 0.4995, 0.5421], ["Ga", 0.5002, 0.8343, 0.5428], ["Ga", 0.4986, 0.3297, 0.5433], ["Ga", 0.6676, 0.6681, 0.542], ["Ga", 0.835, 0.0003, 0.5431], ["Ga", 0.6663, 0.1655, 0.5432], ["Ga", 0.8325, 0.4994, 0.5426], ["Ga", 0.0006, 0.8329, 0.5434], ["Ga", 0.001, 0.3337, 0.5427], ["N", 0.0, 0.5, 0.5293], ["N", 0.1667, 0.8333, 0.5293], ["N", 0.0, 0.0, 0.5293], ["N", 0.1667, 0.3333, 0.5293], ["N", 0.3333, 0.6667, 0.5293], ["N", 0.3333, 0.1667, 0.5293], ["N", 0.5, 0.5, 0.5293], ["N", 0.6667, 0.8333, 0.5293], ["N", 0.5, 0.0, 0.5293], ["N", 0.6667, 0.3333, 0.5293], ["N", 0.8333, 0.6667, 0.5293], ["N", 0.8333, 0.1667, 0.5293], ["Ga", 0.0, 0.5, 0.4876], ["Ga", 0.1667, 0.8333, 0.4876], ["Ga", 0.0, 0.0, 0.4876], ["Ga", 0.1667, 0.3333, 0.4876], ["Ga", 0.3333, 0.6667, 0.4876], ["Ga", 0.3333, 0.1667, 0.4876], ["Ga", 0.5, 0.5, 0.4876], ["Ga", 0.6667, 0.8333, 0.4876], ["Ga", 0.5, 0.0, 0.4876], ["Ga", 0.6667, 0.3333, 0.4876], ["Ga", 0.8333, 0.6667, 0.4876], ["Ga", 0.8333, 0.1667, 0.4876], ["N", 0.1667, 0.6667, 0.4739], ["N", 0.3333, 1.0, 0.4739], ["N", 0.1667, 0.1667, 0.4739], ["N", 0.3333, 0.5, 0.4739], ["N", 0.5, 0.8333, 0.4739], ["N", 0.5, 0.3333, 0.4739], ["N", 0.6667, 0.6667, 0.4739], ["N", 0.8333, 1.0, 0.4739], ["N", 0.6667, 0.1667, 0.4739], ["N", 0.8333, 0.5, 0.4739], ["N", 0.0, 0.8333, 0.4739], ["N", 1.0, 0.3333, 0.4739], ["Ga", 0.1667, 0.6667, 0.4322], ["Ga", 0.3333, 1.0, 0.4322], ["Ga", 0.1667, 0.1667, 0.4322], ["Ga", 0.3333, 0.5, 0.4322], ["Ga", 0.5, 0.8333, 0.4322], ["Ga", 0.5, 0.3333, 0.4322], ["Ga", 0.6667, 0.6667, 0.4322], ["Ga", 0.8333, 1.0, 0.4322], ["Ga", 0.6667, 0.1667, 0.4322], ["Ga", 0.8333, 0.5, 0.4322], ["Ga", 0.0, 0.8333, 0.4322], ["Ga", 1.0, 0.3333, 0.4322], ["N", 0.0, 0.5, 0.4185], ["N", 0.1667, 0.8333, 0.4185], ["N", 0.0, 0.0, 0.4185], ["N", 0.1667, 0.3333, 0.4185], ["N", 0.3333, 0.6667, 0.4185], ["N", 0.3333, 0.1667, 0.4185], ["N", 0.5, 0.5, 0.4185], ["N", 0.6667, 0.8333, 0.4185], ["N", 0.5, 0.0, 0.4185], ["N", 0.6667, 0.3333, 0.4185], ["N", 0.8333, 0.6667, 0.4185], ["N", 0.8333, 0.1667, 0.4185], ["Ga", 0.0, 0.5, 0.3768], ["Ga", 0.1667, 0.8333, 0.3768], ["Ga", 0.0, 0.0, 0.3768], ["Ga", 0.1667, 0.3333, 0.3768], ["Ga", 0.3333, 0.6667, 0.3768], ["Ga", 0.3333, 0.1667, 0.3768], ["Ga", 0.5, 0.5, 0.3768], ["Ga", 0.6667, 0.8333, 0.3768], ["Ga", 0.5, 0.0, 0.3768], ["Ga", 0.6667, 0.3333, 0.3768], ["Ga", 0.8333, 0.6667, 0.3768], ["Ga", 0.8333, 0.1667, 0.3768], ["N", 0.1667, 0.6667, 0.3631], ["N", 0.3333, 1.0, 0.3631], ["N", 0.1667, 0.1667, 0.3631], ["N", 0.3333, 0.5, 0.3631], ["N", 0.5, 0.8333, 0.3631], ["N", 0.5, 0.3333, 0.3631], ["N", 0.6667, 0.6667, 0.3631], ["N", 0.8333, 1.0, 0.3631], ["N", 0.6667, 0.1667, 0.3631], ["N", 0.8333, 0.5, 0.3631], ["N", 0.0, 0.8333, 0.3631], ["N", 1.0, 0.3333, 0.3631], ["H", 0.3333, 1.0, 0.3414], ["H", 0.1667, 0.1667, 0.3414], ["H", 0.3333, 0.5, 0.3414], ["H", 0.5, 0.8333, 0.3414], ["H", 0.6667, 0.6667, 0.3414], ["H", 0.6667, 0.1667, 0.3414], ["H", 0.8333, 0.5, 0.3414], ["H", 0.0, 0.8333, 0.3414], ["H", 1.0, 0.3333, 0.3414], ["Ga", 0.0, 0.5029, 0.9995], ["Ga", 0.1653, 0.8351, 0.001], ["Ga", 0.002, 0.0064, 0.9989], ["Ga", 0.1649, 0.3407, 0.9999], ["Ga", 0.3361, 0.6723, 0.9982], ["Ga", 0.3328, 0.172, 0.0017], ["Ga", 0.5047, 0.5056, 0.0002], ["Ga", 0.6699, 0.836, 0.9995], ["Ga", 0.4996, 0.0013, 0.0014], ["Ga", 0.6672, 0.3349, 0.0018], ["Ga", 0.8321, 0.6677, 0.0027], ["Ga", 0.8332, 0.1688, 0.9993], ["N", 0.1679, 0.6692, 0.0132], ["N", 0.3323, 0.0017, 0.0139], ["N", 0.1666, 0.1742, 0.0141], ["N", 0.3358, 0.5051, 0.0126], ["N", 0.5029, 0.8363, 0.0134], ["N", 0.5018, 0.3379, 0.0145], ["N", 0.6676, 0.671, 0.0146], ["N", 0.8339, 0.0028, 0.0132], ["N", 0.666, 0.1672, 0.0143], ["N", 0.8346, 0.5009, 0.0143], ["N", 0.0006, 0.8378, 0.0138], ["N", 0.9982, 0.3371, 0.0136], ["Ga", 0.1671, 0.6667, 0.055], ["Ga", 0.3333, 0.0001, 0.0556], ["Ga", 0.1661, 0.1677, 0.0553], ["Ga", 0.3337, 0.5007, 0.0547], ["Ga", 0.5005, 0.8332, 0.0551], ["Ga", 0.5003, 0.3343, 0.0557], ["Ga", 0.6664, 0.6674, 0.0558], ["Ga", 0.8334, 0.0002, 0.0548], ["Ga", 0.667, 0.1665, 0.0556], ["Ga", 0.834, 0.4998, 0.0557], ["Ga", 0.0005, 0.8348, 0.0554], ["Ga", 0.9996, 0.3337, 0.0551], ["N", 0.0, 0.5, 0.069], ["N", 0.1667, 0.8333, 0.069], ["N", 0.0, 0.0, 0.069], ["N", 0.1667, 0.3333, 0.069], ["N", 0.3333, 0.6667, 0.069], ["N", 0.3333, 0.1667, 0.069], ["N", 0.5, 0.5, 0.069], ["N", 0.6667, 0.8333, 0.069], ["N", 0.5, 0.0, 0.069], ["N", 0.6667, 0.3333, 0.069], ["N", 0.8333, 0.6667, 0.069], ["N", 0.8333, 0.1667, 0.069], ["Ga", 0.0, 0.5, 0.1108], ["Ga", 0.1667, 0.8333, 0.1108], ["Ga", 0.0, 0.0, 0.1108], ["Ga", 0.1667, 0.3333, 0.1108], ["Ga", 0.3333, 0.6667, 0.1108], ["Ga", 0.3333, 0.1667, 0.1108], ["Ga", 0.5, 0.5, 0.1108], ["Ga", 0.6667, 0.8333, 0.1108], ["Ga", 0.5, 0.0, 0.1108], ["Ga", 0.6667, 0.3333, 0.1108], ["Ga", 0.8333, 0.6667, 0.1108], ["Ga", 0.8333, 0.1667, 0.1108], ["N", 0.1667, 0.6667, 0.1244], ["N", 0.3333, 1.0, 0.1244], ["N", 0.1667, 0.1667, 0.1244], ["N", 0.3333, 0.5, 0.1244], ["N", 0.5, 0.8333, 0.1244], ["N", 0.5, 0.3333, 0.1244], ["N", 0.6667, 0.6667, 0.1244], ["N", 0.8333, 1.0, 0.1244], ["N", 0.6667, 0.1667, 0.1244], ["N", 0.8333, 0.5, 0.1244], ["N", 0.0, 0.8333, 0.1244], ["N", 1.0, 0.3333, 0.1244], ["Ga", 0.1667, 0.6667, 0.1662], ["Ga", 0.3333, 1.0, 0.1662], ["Ga", 0.1667, 0.1667, 0.1662], ["Ga", 0.3333, 0.5, 0.1662], ["Ga", 0.5, 0.8333, 0.1662], ["Ga", 0.5, 0.3333, 0.1662], ["Ga", 0.6667, 0.6667, 0.1662], ["Ga", 0.8333, 1.0, 0.1662], ["Ga", 0.6667, 0.1667, 0.1662], ["Ga", 0.8333, 0.5, 0.1662], ["Ga", 0.0, 0.8333, 0.1662], ["Ga", 1.0, 0.3333, 0.1662], ["N", 0.0, 0.5, 0.1798], ["N", 0.1667, 0.8333, 0.1798], ["N", 0.0, 0.0, 0.1798], ["N", 0.1667, 0.3333, 0.1798], ["N", 0.3333, 0.6667, 0.1798], ["N", 0.3333, 0.1667, 0.1798], ["N", 0.5, 0.5, 0.1798], ["N", 0.6667, 0.8333, 0.1798], ["N", 0.5, 0.0, 0.1798], ["N", 0.6667, 0.3333, 0.1798], ["N", 0.8333, 0.6667, 0.1798], ["N", 0.8333, 0.1667, 0.1798], ["Ga", 0.0, 0.5, 0.2215], ["Ga", 0.1667, 0.8333, 0.2215], ["Ga", 0.0, 0.0, 0.2215], ["Ga", 0.1667, 0.3333, 0.2215], ["Ga", 0.3333, 0.6667, 0.2215], ["Ga", 0.3333, 0.1667, 0.2215], ["Ga", 0.5, 0.5, 0.2215], ["Ga", 0.6667, 0.8333, 0.2215], ["Ga", 0.5, 0.0, 0.2215], ["Ga", 0.6667, 0.3333, 0.2215], ["Ga", 0.8333, 0.6667, 0.2215], ["Ga", 0.8333, 0.1667, 0.2215], ["N", 0.1667, 0.6667, 0.2352], ["N", 0.3333, 1.0, 0.2352], ["N", 0.1667, 0.1667, 0.2352], ["N", 0.3333, 0.5, 0.2352], ["N", 0.5, 0.8333, 0.2352], ["N", 0.5, 0.3333, 0.2352], ["N", 0.6667, 0.6667, 0.2352], ["N", 0.8333, 1.0, 0.2352], ["N", 0.6667, 0.1667, 0.2352], ["N", 0.8333, 0.5, 0.2352], ["N", 0.0, 0.8333, 0.2352], ["N", 1.0, 0.3333, 0.2352], ["H", 0.3333, 1.0, 0.2569], ["H", 0.1667, 0.1667, 0.2569], ["H", 0.3333, 0.5, 0.2569], ["H", 0.5, 0.8333, 0.2569], ["H", 0.6667, 0.6667, 0.2569], ["H", 0.6667, 0.1667, 0.2569], ["H", 0.8333, 0.5, 0.2569], ["H", 0.0, 0.8333, 0.2569], ["H", 1.0, 0.3333, 0.2569], ["Sn", 0.5018, 0.8039, 0.9352], ["Sn", 0.6719, 0.0215, 0.7743], ["O", 0.3958, 0.3412, 0.8674], ["O", 0.1247, 0.0518, 0.693], ["O", 0.8287, 0.2969, 0.9082], ["N", 0.8991, 0.4489, 0.6984], ["N", 0.638, 0.0034, 0.9107], ["N", 0.3539, 0.9595, 0.7794], ["O", 0.34, 0.6883, 0.9595], ["N", 0.4525, 0.9591, 0.7649], ["Sn", 0.6683, 0.1704, 0.9387], ["Sn", 0.7991, 0.9795, 0.8328], ["N", 0.7579, 0.0681, 0.7358], ["O", 0.6278, 0.0208, 0.8412], ["O", 0.9386, 0.909, 0.8295], ["O", 0.5363, 0.7773, 0.7494], ["O", 0.2657, 0.6717, 0.8006], ["O", 0.1609, 0.8411, 0.96], ["O", 0.6901, 0.8513, 0.6359], ["Sn", 0.1876, 0.7316, 0.8802], ["O", 0.7941, 0.8382, 0.7522], ["Hf", 0.418, 0.7051, 0.8238], ["O", 0.4566, 0.11, 0.8618], ["O", 0.0929, 0.3434, 0.8102], ["O", 0.0539, 0.3161, 0.7485], ["O", 0.1978, 0.8206, 0.6371], ["Sn", 0.4631, 0.2983, 0.7629], ["O", 0.7082, 0.1726, 0.6837], ["O", 0.4986, 0.1709, 0.9178], ["Sn", 0.064, 0.6508, 0.7047], ["Sn", 0.9892, 0.6915, 0.9383], ["O", 0.7785, 0.6314, 0.6364], ["O", 0.9659, 0.493, 0.6359], ["N", 0.5027, 0.8405, 0.695], ["O", 0.0103, 0.0241, 0.9606], ["O", 0.871, 0.0964, 0.7961], ["Sn", 0.1535, 0.932, 0.6655], ["N", 0.8129, 0.615, 0.8563], ["O", 0.6235, 0.4187, 0.685], ["Sn", 0.503, 0.3404, 0.9394], ["N", 0.8944, 0.7789, 0.9143], ["O", 0.7793, 0.6582, 0.7895], ["N", 0.3296, 0.1756, 0.9615], ["O", 0.8658, 0.1879, 0.6354], ["Sn", 0.5681, 0.1826, 0.824], ["N", 0.3647, 0.7823, 0.8585], ["N", 0.6931, 0.7097, 0.6966], ["Sn", 0.3789, 0.8252, 0.7279], ["N", 0.0446, 0.2851, 0.6918], ["O", 0.8077, 0.9237, 0.8744], ["N", 0.1825, 0.3408, 0.6381], ["Sn", 0.7034, 0.0315, 0.6561], ["N", 0.1404, 0.8911, 0.8621], ["O", 0.0091, 0.7035, 0.7443], ["O", 0.3336, 0.873, 0.9102], ["O", 0.2911, 0.3041, 0.7832], ["Sn", 0.0535, 0.3973, 0.6562], ["Sn", 0.8475, 0.1115, 0.8939], ["Hf", 0.1451, 0.96, 0.8188], ["O", 0.1461, 0.3472, 0.9601], ["O", 0.8239, 0.1792, 0.9606], ["Hf", 0.8013, 0.4894, 0.6632], ["O", 0.4798, 0.5742, 0.8026], ["O", 0.9606, 0.7241, 0.6773], ["O", 0.0362, 0.2244, 0.9113], ["Sn", 0.3787, 0.5002, 0.8913], ["O", 0.9916, 0.9357, 0.6389], ["N", 0.5105, 0.9935, 0.6406], ["Sn", 0.6186, 0.6814, 0.7726], ["Sn", 0.8634, 0.2492, 0.7125], ["N", 0.5413, 0.6783, 0.9081], ["O", 0.2172, 0.5265, 0.9012], ["O", 0.6633, 0.4757, 0.9128], ["O", 0.6656, 0.3252, 0.6378], ["N", 0.369, 0.0225, 0.8032], ["Sn", 0.5033, 0.9642, 0.8766], ["Sn", 0.196, 0.4488, 0.7172], ["O", 0.1862, 0.5741, 0.6813], ["Sn", 0.9478, 0.8145, 0.767], ["Sn", 0.1583, 0.1851, 0.9401], ["Sn", 0.6873, 0.8751, 0.7152], ["O", 0.0049, 0.5239, 0.9594], ["O", 0.0712, 0.7806, 0.7964], ["Sn", 0.8025, 0.4622, 0.8842], ["O", 0.7147, 0.2049, 0.7941], ["N", 0.1998, 0.6239, 0.7382], ["Sn", 0.2039, 0.2319, 0.6714], ["O", 0.5426, 0.5136, 0.9613], ["O", 0.4921, 0.9979, 0.9607], ["Sn", 0.7657, 0.513, 0.8185], ["N", 0.7617, 0.3443, 0.8444], ["O", 0.2005, 0.0595, 0.9115], ["N", 0.5499, 0.358, 0.8097], ["N", 0.3322, 0.3864, 0.703], ["Sn", 0.5037, 0.1712, 0.6674], ["O", 0.3377, 0.3465, 0.92], ["O", 0.6318, 0.8473, 0.804], ["Sn", 0.6977, 0.6747, 0.933], ["Sn", 0.9215, 0.8147, 0.8715], ["Sn", 0.3235, 0.0077, 0.9394], ["Sn", 0.9015, 0.306, 0.82], ["Sn", 0.5398, 0.5172, 0.7035], ["O", 0.3614, 0.532, 0.8484], ["Sn", 0.103, 0.6316, 0.7763], ["O", 0.2351, 0.1605, 0.8326], ["O", 0.8276, 0.654, 0.9637], ["O", 0.8211, 0.9808, 0.6819], ["Sn", 0.0795, 0.2089, 0.7796], ["Sn", 0.8153, 0.8036, 0.6615], ["O", 0.3568, 0.6604, 0.6352], ["Hf", 0.3765, 0.3807, 0.8235], ["O", 0.5542, 0.51, 0.7474], ["O", 0.6618, 0.8153, 0.9596], ["N", 0.2995, 0.1385, 0.6441], ["O", 0.9333, 0.4903, 0.7985], ["Sn", 0.0549, 0.421, 0.9283], ["N", 0.2457, 0.844, 0.6949], ["O", 0.6518, 0.3166, 0.9623], ["N", 0.0112, 0.5804, 0.9032], ["Sn", 0.2905, 0.1285, 0.8735], ["O", 0.9035, 0.1756, 0.8528], ["O", 0.0794, 0.0195, 0.7792], ["Sn", 0.3572, 0.7965, 0.6617]]}, "definitions": "The barrier for holes is the channel's valence edge less the insulator's, and that for electrons is the insulator's conduction edge less the channel's. By our own rule, the glass's valence edge passes over one filled level for every 20 anions, which in oxides usually puts it 0.2 to 0.7 eV under the highest, and with nitrogen can put it further. Its conduction edge passes over up to as many empty levels that are spread over fewer than ten atoms.", "notes_on_the_results": {"known_limit": "Against 12 measured cases on GaN and SiC, ten of this method's conduction edges were within about 0.8 eV, as often high as low. MgO's was about 3 eV too low, and that of an oxide of Al and Ti 1.5 eV too high. So a change in the barrier for electrons between insulators was no better than predicting none. "}, "run_times": ["r²SCAN and HSE06 on the channel's crystal (4 atoms): 11 s on 16 vCPUs (Intel Xeon).", "melt, quench and vibrations of the glass with PET-MAD, 6 runs (112 atoms): 2,591 to 2,926 s each on 4 vCPUs (AMD EPYC).", "r²SCAN relaxation of the glass in the DFT code, 6 runs (112 atoms): 140 to 654 s each on 16 vCPUs (AMD EPYC, Intel Xeon).", "levels of the glass in the DFT code, once with HSE06 and twice with dielectric-dependent PBE0, 5 runs (112 atoms): 381 to 610 s each on 16 vCPUs (AMD EPYC, Intel Xeon).", "melt and quench of the insulator on the channel with PET-MAD, 10 runs (291 atoms): 1,044 to 2,365 s each on 16 vCPUs (AMD EPYC).", "r²SCAN relaxation of the stack in the DFT code, 10 runs (381 atoms): 440 to 945 s each on 16 vCPUs (AMD EPYC, Intel Xeon)."]}